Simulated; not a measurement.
{"property": "binding energies and charge levels of a defect pair", "host": "θ-Al₂O₃", "formula": "Al2O3", "space_group": "C2/m", "defect": "Si on a site of Al next to Si on a site of Al", "symbol": "Si_Al–Si_Al", "method": "The defects' values and the gaps are calculated by DFT, and not measured. The main ones are the hybrid HSE06's, with PBE0's and r²SCAN's beside them where those were obtained. The program is the DFT code, a plane-wave PAW code, at 420 eV, with one mean-value k-point in each supercell. In every functional the cell is held at r²SCAN's lattice, and the host's sites and the distances between them are r²SCAN's. At each charge r²SCAN relaxed many starts in the small cell (sites, bonds made or broken, spins and random moves), and the best of those in the main cell. HSE06 then relaxed the best few at the charges that might be stable, with further starts where a carrier might settle on one atom. PBE0, whose gap is wider, relaxed HSE06's lowest states again. Charged cells have Kumagai and Oba's correction (Phys. Rev. B 89, 195205), by our own code, with the static permittivity. Band edges are the perfect crystal's in the same functional, a hybrid's from a coarse mesh plus r²SCAN's change to a fine one, and they aren't shifted to the measured gap. As a check of the size, r²SCAN's lowest structures were relaxed again in the large cell. There is no spin–orbit coupling, dispersion term or vibrational energy. Each run's spin is collinear and fixed. Open shells with no net spin were tried only on dangling bonds in a covalent crystal, or where some moments had turned over by themselves. Holes on separate anions were mostly tried only with parallel spins, so their net spin is undecided.", "known_error": "Against 60 measured levels of pairs, most of them in Si and none a deep one in an oxide, this method's HSE06 missed by 0.09 eV on average and by at most 0.42, so close levels or spins may be in the wrong order, and 14 of the 60 came out metastable or at or beyond a band's edge. Against 18 measured binding energies HSE06 missed by 0.21 eV on average and by at most 0.74, nearly always binding too strongly. Other functionals' values weren't checked against measurements. Levels in wide-gap oxides and nitrides are probably less sure, since they move with the share of exact exchange. The large cell moved about 95% of r²SCAN's levels and bindings by 0.09 eV or less, though it tends to move a layered host's further. Searching 61 defects again, with three times the random moves, found a lower state in HSE06 for 5 of them, by 0.2 to 0.5 eV, and at 7 of 183 stable charges.", "definitions": "The two parts are nearest neighbours of their kinds of site, and an interstitial lies beside its partner or on an atom beside it. A binding energy is the separate parts' energy less the pair's, so it's positive where they attract. At a fixed charge the parts share it in the cheapest way that their counted states allow, which may leave a hole (h⁺) or an electron (e⁻) to the crystal. At a given Fermi level each has its own stable charge, and electrons come and go at that level. A neutral defect is the lowest of its neutral state and its charged ones with their carriers given to the crystal, at the band's edge or self-trapped. Each charge has the lowest sites, shape and spin that were found for it, so a level may join states on unlike sites. Levels are thermodynamic. Stable charges, structures and unlabelled values are HSE06's. A level at or just beyond an edge is of a localised state, and may lie inside the real gap, above all where HSE06's is too narrow. Another functional's values are for the same charges, from its own valence band, and may lie outside its own gap. They're left out where no such state was obtained in it, or its lowest isn't counted. A state isn't counted if a carrier has over 30% of its weight spread on the far half of the atoms, so shallow, hydrogen-like levels are missing, and such a donor or acceptor shows as charged across the gap. Nor is one in which the host breaks down at an extreme charge, by joining its anions with more holes than the parts bring or by further atoms leaving their sites, though most that have a milder charge's shape do count, as do most pairs with v_O at +2. Such states weren't searched in full. A state's energy is its cell's less the perfect cell's, with its electrons exchanged at the valence band's top and no reservoir for its atoms. Its nearest atoms are in Å from its middle. An atom's moment is the spin in its share of the cell, which can be a neighbour's dangling bond's. A small v is a vacancy.", "notes_with_values_in_HSE06_unless_they_name_another_method": [], "band_gap_eV": {"HSE06": 6.57, "PBE0": 7.32, "r2SCAN": 5.55}, "binding_energies": {"at_fixed_charge": [{"reaction": "Si_Al(+1) + Si_Al(+1) → Si_Al–Si_Al(+2)", "binding_eV": {"HSE06": -0.41, "PBE0": -0.41, "r2SCAN": -0.4, "r2SCAN_in_the_large_cell": -0.43}}, {"reaction": "Si_Al(-1) + Si_Al(+1) → Si_Al–Si_Al(0)", "binding_eV": {"HSE06": 1.41, "PBE0": 1.41, "r2SCAN": 1.46, "r2SCAN_in_the_large_cell": 1.44}}, {"reaction": "Si_Al(-1) + Si_Al(-1) → Si_Al–Si_Al(-2)", "binding_eV": {"HSE06": 1.26, "PBE0": 1.27, "r2SCAN": 1.24, "r2SCAN_in_the_large_cell": 1.22}}], "by_fermi_level_in_HSE06": [{"fermi_level": "the valence band's top", "reaction": "Si_Al(+1) + Si_Al(+1) → Si_Al–Si_Al(+2)", "binding_eV": {"HSE06": -0.41}}, {"fermi_level": "mid-gap", "reaction": "Si_Al(+1) + Si_Al(+1) → Si_Al–Si_Al(+2)", "binding_eV": {"HSE06": -0.41}}, {"fermi_level": "the conduction band's bottom", "reaction": "Si_Al(-1) + Si_Al(-1) → Si_Al–Si_Al(-2)", "binding_eV": {"HSE06": 1.26}}], "between_neutral_defects_in_HSE06": {"binding_eV": {"HSE06": 1.53}, "with_their_carriers_in_the_crystal": []}, "further_apart_in_r2SCAN": {"charge": 2, "about": "Some pairings beyond nearest neighbours, on the nearest pair's kinds of site, each relaxed once at its spin, with no search. A negative energy means that it's bound more strongly.", "pairings": [{"sites_apart_Å": 4.17, "energy_above_the_nearest_pair_eV": {"r2SCAN": -0.08}}]}}, "stable_charges_in_HSE06": [2, 0, -2], "charge_transition_levels": [{"transition": "(+2/0)", "above_valence_band_eV": {"HSE06": 5.27, "PBE0": 5.67, "r2SCAN": 4.44, "r2SCAN_in_the_large_cell": 4.43}, "below_conduction_band_in_HSE06_eV": 1.29}, {"transition": "(0/-2)", "above_valence_band_eV": {"HSE06": 6.26, "PBE0": 6.66, "r2SCAN": 5.48, "r2SCAN_in_the_large_cell": 5.47}, "below_conduction_band_in_HSE06_eV": 0.31}], "levels_of_metastable_charges_between": [{"transition": "(+2/+1)", "above_valence_band_eV": {"HSE06": 5.75, "r2SCAN": 4.83}, "below_conduction_band_in_HSE06_eV": 0.82}, {"transition": "(+1/0)", "above_valence_band_eV": {"HSE06": 4.8, "r2SCAN": 4.05}, "below_conduction_band_in_HSE06_eV": 1.77}, {"transition": "(-1/-2)", "above_valence_band_eV": {"HSE06": 5.75, "r2SCAN": 5.0}, "below_conduction_band_in_HSE06_eV": 0.82}], "parts_alone": {"Si_Al": {"stable_charges_in_HSE06": [1, -1], "charge_transition_levels": [{"transition": "(+1/-1)", "above_valence_band_eV": {"HSE06": 6.18, "PBE0": 6.58, "r2SCAN": 5.37, "r2SCAN_in_the_large_cell": 5.36}, "below_conduction_band_in_HSE06_eV": 0.38}], "levels_of_metastable_charges_between": [{"transition": "(+1/0)", "above_valence_band_eV": {"HSE06": 6.24, "PBE0": 6.64, "r2SCAN": 5.34, "r2SCAN_in_the_large_cell": 5.34}, "below_conduction_band_in_HSE06_eV": 0.33}, {"transition": "(0/-1)", "above_valence_band_eV": {"HSE06": 6.13, "PBE0": 6.52, "r2SCAN": 5.4, "r2SCAN_in_the_large_cell": 5.38}, "below_conduction_band_in_HSE06_eV": 0.44}]}}, "states": [{"method": "HSE06", "charge": 2, "stable_for_fermi_levels_eV": [0.0, 5.27], "net_spin_μB": 0, "structure": "One Si lies on a 4-fold site of Al, with 4 O at 1.64 to 1.66 Å. One Si lies on a 4-fold site of Al, with 4 O at 1.64 to 1.66 Å. Those two atoms are 3.49 Å apart.", "energy_eV": {"HSE06": -201.137}, "of_which_Kumagai_Oba_correction_eV": 0.785, "nearest_atoms": ["Si -1.35 0.00 1.11", "Si 1.35 0.00 -1.11", "O 1.73 0.00 0.49", "O -1.73 0.00 -0.49", "O -0.46 -1.36 1.37", "O -0.46 1.36 1.37", "O 0.46 -1.36 -1.37", "O 0.46 1.36 -1.37", "O 2.56 0.00 -2.23", "O -2.56 0.00 2.23"]}, {"method": "HSE06", "charge": 1, "stable_for_fermi_levels_eV": null, "net_spin_μB": 1, "structure": "One Si lies on a 4-fold site of Al, with 4 O at 1.67 to 1.73 Å. One Si lies on a 4-fold site of Al, with 4 O at 1.67 to 1.73 Å. Those two atoms are 2.51 Å apart. Its largest moments, in μB, are 0.26 on Si, 0.26 on Si and 0.13 on O.", "energy_eV": {"HSE06": -195.384}, "of_which_Kumagai_Oba_correction_eV": 0.214}, {"method": "HSE06", "charge": 0, "stable_for_fermi_levels_eV": [5.27, 6.26], "net_spin_μB": 0, "structure": "One Si lies 0.37 Å from a 4-fold site of Al, with 4 O at 1.71 to 1.81 Å and 1 Si at 2.24 Å. One Si lies 0.37 Å from a 4-fold site of Al, with 4 O at 1.71 to 1.81 Å and 1 Si at 2.24 Å. Those two atoms are 2.24 Å apart.", "energy_eV": {"HSE06": -190.588}, "of_which_Kumagai_Oba_correction_eV": 0, "nearest_atoms": ["Si 0.00 1.12 0.00", "Si 0.00 -1.12 0.00", "O -0.23 1.49 -1.65", "O -0.23 -1.49 -1.65", "O -1.15 -1.50 1.30", "O -1.15 1.50 1.30", "O 1.33 0.00 0.38", "O 0.95 2.63 0.30", "O 0.95 -2.63 0.29"]}, {"method": "HSE06", "charge": -1, "stable_for_fermi_levels_eV": null, "net_spin_μB": 1, "structure": "One Si lies 0.35 Å from a 4-fold site of Al, with 3 O at 1.62 to 1.66 Å and 1 Si at 2.23 Å. One Si lies between the sites, with 3 O at 1.67 to 1.70 Å and 1 Si at 2.23 Å. A 6-fold site of Al is empty, 3.37 Å from the Si and 1.24 Å from the Si. Those two atoms are 2.23 Å apart. Its largest moments, in μB, are 0.22 on Si.", "energy_eV": {"HSE06": -183.816}, "of_which_Kumagai_Oba_correction_eV": 0.162}, {"method": "HSE06", "charge": -2, "stable_for_fermi_levels_eV": [6.26, 6.57], "net_spin_μB": 0, "structure": "One Si lies 0.34 Å from a 4-fold site of Al, with 3 O at 1.63 to 1.67 Å and 1 Si at 2.24 Å. One Si lies between the sites, with 3 O at 1.75 to 1.76 Å, 1 Si at 2.24 Å and 2 Al at 2.49 to 2.50 Å. A 6-fold site of Al is empty, 3.36 Å from the Si and 1.31 Å from the Si. Those two atoms are 2.24 Å apart.", "energy_eV": {"HSE06": -178.067}, "of_which_Kumagai_Oba_correction_eV": 0.713, "nearest_atoms": ["Si 1.82 0.00 -0.34", "Si -0.42 0.00 -0.26", "O 1.90 0.00 -1.97", "O 0.01 0.00 1.45", "O 2.62 -1.37 0.19", "O 2.63 1.36 0.20", "O -0.99 -1.65 -0.41", "O -0.99 1.65 -0.42", "O -3.32 0.00 0.20", "O -1.61 1.82 2.19", "O -1.61 -1.82 2.19", "Al -1.39 -1.26 -2.16", "Al -1.40 1.28 -2.16"], "next_state_found": {"method": "HSE06", "higher_by_eV": {"HSE06": 0.68}, "net_spin_μB": 0, "structure": "One Si lies 0.65 Å from a 4-fold site of Al, with 3 O at 1.74 to 2.03 Å, 1 Si at 2.32 Å and 1 Al at 2.41 Å. One Si lies 0.92 Å from a 4-fold site of Al, with 3 O at 1.57 to 1.74 Å and 1 Si at 2.32 Å. Those two atoms are 2.32 Å apart."}}, {"method": "HSE06", "charge": -3, "stable_for_fermi_levels_eV": null, "net_spin_μB": 1, "structure": "One Si lies 0.32 Å from a 4-fold site of Al, with 3 O at 1.66 to 1.72 Å and 1 Si at 2.16 Å. One Si lies between the sites, with 3 O at 1.77 to 1.78 Å, 1 Si at 2.16 Å and 1 Al at 2.50 Å. A 6-fold site of Al is empty, 3.35 Å from the Si and 1.37 Å from the Si. Those two atoms are 2.16 Å apart. Its largest moments, in μB, are 0.26 on Si and 0.14 on Si.", "energy_eV": {"HSE06": -170.919}, "of_which_Kumagai_Oba_correction_eV": 1.641}], "search": {"charges_tried": [-4, -3, -2, -1, 0, 1, 2], "r2SCAN_relaxations_in_the_small_cell": 394, "r2SCAN_relaxations_in_the_main_cell": 50, "HSE06_relaxations": 16}, "host_crystal": {"lattice": "relaxed in r²SCAN", "primitive_cell_Å": ["0.0000 2.9092 0.0000", "-1.3529 0.0000 5.4543", "5.9033 -1.4546 -0.0127"], "atoms_Å": ["Al 0.6674 0.0000 1.6106", "Al 3.8830 1.4546 3.8310", "Al 3.7904 0.0000 0.9883", "Al 0.7599 1.4546 4.4533", "O 1.0732 0.0000 3.3170", "O 3.4771 1.4546 2.1246", "O 1.9574 0.0000 0.3608", "O 2.5929 1.4546 5.0808", "O 4.8216 0.0000 4.1177", "O -0.2713 1.4546 1.3239"], "static_permittivity_in_r2SCAN_xx_yy_zz": [8.1, 8.5, 8.4], "supercells": {"small": {"atoms": 100, "nearest_image_Å": 10.2}, "main": {"atoms": 190, "nearest_image_Å": 12.9, "matrix": [[4, -1, 0], [1, -1, -2], [3, 2, 1]], "k_point": [0.188, 0.353, 0.25]}, "large": {"atoms": 380, "nearest_image_Å": 16.2}}}, "run_times": ["search of many r²SCAN relaxations, four at a time, in the small cell, 9 runs (100 atoms): 848 to 2,264 s each on 16 vCPUs (AMD EPYC).", "r²SCAN relaxation, in the main cell, 52 runs: 33 to 234 s each on 8 vCPUs (AMD EPYC, Intel Xeon).", "HSE06 band edges, in the primitive cell (10 atoms): 11 s on 32 vCPUs (AMD EPYC).", "r²SCAN band edges, in the primitive cell, 2 runs (10 atoms): 6 to 38 s each on 32 vCPUs (AMD EPYC).", "HSE06 relaxation, in the main cell, 17 runs: 5 to 12 s each on one H100.", "r²SCAN relaxation, in the large cell, 4 runs: 4 to 6 s each on one H100.", "PBE0 relaxation, in the main cell, 4 runs: 5 s each on one H100.", "PBE0 band edges, in the primitive cell (10 atoms): 12 s on 32 vCPUs (AMD EPYC)."]}